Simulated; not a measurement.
{"formula": "BaAgSF", "space_group": "P4/nmm", "property": "elastic stiffness", "method": {"name": "r²SCAN, from the stresses under strains of about 1% with the atoms relaxed, at 0 K", "program": "dft", "known_error": "In our tests of r²SCAN on semiconductors and insulators without moments, the bulk modulus was typically 6% from the measured one (167 crystals), and the shear modulus 4%, mostly too high (57)."}, "notes": ["The constants are the independent ones, in Voigt's notation, with x along a and y in the plane of a and b.", "The first three moduli are a polycrystal's, as Hill's means of Reuss's and Voigt's bounds, and they give the sound speeds and the Debye temperature. The hydrostatic bulk modulus is a single crystal's, in the limit of zero pressure. The minimum conductivity is Cahill's estimate of what vibrations alone would carry in the same solid fully disordered, at high temperature, and isn't the crystal's.", "An elastically stable crystal can still have unstable vibrations.", "The remaining notes are on the crystal's structure and ground state.", "r²SCAN puts Cu's and Ag's filled d levels too high, so such a compound's gap is typically 0.6 to 1.1 eV too narrow, and can close."], "values": {"bulk_modulus_GPa": 58.1, "shear_modulus_GPa": 26.7, "young_modulus_GPa": 69.5, "poisson_ratio": 0.3, "elastically_stable": true, "elastic_constants_GPa": {"C11": 105, "C12": 31.9, "C13": 44.8, "C33": 73.4, "C44": 32.1, "C66": 21.0}, "density_g_per_cm3": 5.83, "hydrostatic_bulk_modulus_GPa": 57.7, "bulk_modulus_bounds_GPa": [57.7, 58.4], "shear_modulus_bounds_GPa": [25.6, 27.8], "universal_anisotropy_index": 0.44, "bulk_over_shear_modulus": 2.18, "young_moduli_along_x_y_z_GPa": [77.2, 77.2, 44.0], "linear_compressibilities_along_x_y_z_per_TPa": [4.75, 4.75, 7.82], "longitudinal_sound_speed_km_per_s": 4.01, "transverse_sound_speed_km_per_s": 2.14, "mean_sound_speed_km_per_s": 2.39, "debye_temperature_K": 258, "minimum_lattice_thermal_conductivity_W_per_m_K": 0.6}, "structure": {"origin_choice": 2, "cell": {"a": 4.245, "c": 9.367}, "sites": [["Ag", "2a", 0.75, 0.25, 0], ["Ba", "2c", 0.25, 0.25, 0.3339], ["S", "2c", 0.25, 0.25, 0.8238], ["F", "2b", 0.75, 0.25, 0.5]], "relaxed_in": "r²SCAN", "starting_structure": "a calculated one from the Materials Project"}, "ground_state": {"method": "r²SCAN", "program": "dft", "energy_above_hull_meV_per_atom": 0, "magnetic_order": "none"}, "run_times": {"this_property": ["r²SCAN relaxation in a fixed cell for the elastic constants, 4 runs (8 atoms, 100 k-points): from 29 s (4 steps) to 37 s (5 steps) on 4 vCPUs (AMD EPYC), summing to 2.2 min."]}}